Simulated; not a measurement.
{"step": "Mo(CH2CHCH2)Cp(CO)2* → Mo(CH2CHCH)Cp(CO)2* + H*", "covered_by": "NH*, 16 in the cell, or 9.1 a nm²", "abbreviations": {"Cp": "cyclopentadienyl, C5H5"}, "face": "Mo(110)", "about": "Part of a network of reactions for the thermal atomic layer deposition of Mo on itself. The slab was cut from the crystal at rev-vdW-DF2's lattice (a = 3.149 Å), and is 6.7 Å thick, with its lowest 50% of atoms held. In rev-vdW-DF2's tests of this slab with Cl, CO and an adatom, a finer k-mesh than the energies' moved an energy of adsorption by up to 0.03 eV (1.5%), a wider cell (where the site was the same) by 0.02 eV (0.8%), and more held layers by 0.02 eV (0.9%), where the percentages are of those energies' mean size. ", "method": "Plane-wave PAW DFT in our DFT code. rev-vdW-DF2 made the structures and vibrations, from starts that learned potentials proposed, and r²SCAN+rVV10, optB88-vdW and RPBE are single points on those structures. optB88-vdW is close kin to rev-vdW-DF2, so their agreement shows little. RPBE has no dispersion, so it binds large fragments too weakly, to the slab and to each other. A star marks what is adsorbed. Energies are electronic, with no zero-point energy unless they say so. PET-MAD ran with D3 dispersion. The slab is Mo100, with its lowest 50 atoms held, in a cell of 1.75 nm² by 25 Å, with a dipole correction. Its k-mesh is 2×2 shifted for structures and 3×3 for energies, which are extrapolated from a Gaussian smearing of 0.2 eV. Each energy had a search for lower electronic states. rev-vdW-DF2's also tested for a magnet, and the other methods have spin only where it found one. In a bond or a structure the slab's atoms are marked (s) and the layer's (l), and z is from the slab's highest atom under the layer alone. Atoms count as bonded within 1.22 times the sum of their covalent radii plus 0.1 Å, and hollows of different stacking aren't told apart. Wavenumbers are with the slab held still, so by the reduced mass the stretch of a bond to one of its atoms is too low, by up to about half where that atom is much the lighter. The layer is held still too, so the stretch of a heavy atom's bond to one of its light atoms can be several times too low. The layer's copies are spectators, and whatever the equation names is added to them. Every structure has that same count, which stay whole on the slab but are arranged anew, and its energy is taken against the layer alone, as its own search arranged it, which needn't be the lowest way. What is added can squeeze the spectators into the rest of a small cell, which can cost more than on a wide face at this coverage. Only a metal atom that is added, bare or in a complex, may bond to spectators, and not if one of its ligands is their like. Any other bond to one counts as another species, and so as another step. Whether such a layer would form, or last at a process's temperature, isn't tested here. Each reactant and product is at its lowest found, in a cell of its own with the whole layer. But Mo(CH2CHCH2)Cp(CO)2* was sought by landing the free molecule, so a lower form may lie behind a barrier. A path may pass through such a form, and the values still count from the given one.", "the_layer_alone_in_rev-vdW-DF2": {"copies_by_their_bonds": {"N to 3 Mo": 11, "N to 4 Mo": 5}}, "search": "The learned potential PET-MAD began 18 scans and 40 guesses with the bonds half made, tried tops in 112 further arrangements of the spectators, and refined the lowest. DFT tried 3 of its lowest paths, and a lower one may exist. Moves between sites, of the spectators too, are taken to be faster than the step.", "known_errors": ["Against 15 barriers of small molecules on Ru, Rh, Ir and NiAl, derived from measurements (three are those of functionals that match molecular beams, one of them RPBE), the mean absolute error was 0.41 eV (46% of the mean size) in rev-vdW-DF2, 0.50 (55%) in r²SCAN+rVV10, 0.35 (39%) in optB88-vdW and 0.16 (18%) in RPBE. On average rev-vdW-DF2 put the 7 from the gas 0.56 eV (77%) too low, the 5 splittings on the surface 0.29 eV (31%) too low and the 3 recombinations 0.28 eV (22%) too high. In rev-vdW-DF2, 29 differences between them of over 0.2 eV (0.87 on average) were 58% off, and 86% had the right sign. So rev-vdW-DF2 missed our pass mark (0.2 eV and 25%, with differences under 50% off and 85% right in sign). RPBE met it. Trends between faces are barely tested. No measured case had a halogen, a precursor or a large ligand, or was on Mo or a silicide.", "In all 26 whole reactions that were checked against tabulated enthalpies (of metal halides, carbonyls and RuO₄), all four methods put the way from the gaseous precursor to the film too far uphill, by a mean 1.6 to 1.9 eV a molecule (47% to 57% of the mean size). Their spread doesn't show this error, and how it's shared among the steps is unknown.", "That check is of clean faces. Among spectators only two values were checked, water's binding among O on Ru and CO's barrier to burning among O on Rh (with 0.44 of a layer, against the measured 0.5), and the mean absolute error was 0.18 eV (20% of the mean size) in rev-vdW-DF2, 0.33 (37%) in r²SCAN+rVV10, 0.18 (21%) in optB88-vdW and 0.27 (30%) in RPBE. These are too few for a pass.", "A lower arrangement may exist. A fragment that is no step's reactant has seldom had such a start.", "Of 161 random states and tops on covered faces, a search twice as long from another seed found one lower by over 0.1 eV for 29 (18%), by 1.12 eV at most, and only a higher one for 25. It found one for 1 of the 2 that had none.", "In 14 random cases with no spin in the narrower cells, VASP's r²SCAN+rVV10 gave the saddles' heights over their two ends within 0.008 eV of this program's on average (1.0% of their mean size), and 0.04 eV at worst."], "outcome": "The top is a saddle that was converged on DFT's forces, with a negative curvature along its mode. DFT relaxations from its two sides gave the structures before and after it. Those could stop at 0.05 eV/Å, so either may be a shelf and no true minimum.", "top_above_the_reactants_eV": {"covered": {"rev-vdW-DF2": 0.99, "r²SCAN+rVV10": 1.04, "optB88-vdW": 1.12, "RPBE": 1.1, "range": "0.13 eV, 12% of their mean size (0.13 eV without RPBE)"}, "clean": {"rev-vdW-DF2": 0.46, "r²SCAN+rVV10": 0.46, "optB88-vdW": 0.51, "RPBE": 0.54}}, "top_above_the_free_molecule_eV": {"covered": {"rev-vdW-DF2": -2.04, "r²SCAN+rVV10": -2.55, "optB88-vdW": -1.58, "RPBE": 1.65, "range": "4.20 eV, 215% of their mean size (0.97 eV without RPBE)", "signs": "differ, but only by RPBE's"}, "clean": {"rev-vdW-DF2": -4.71, "r²SCAN+rVV10": -5.28, "optB88-vdW": -4.35, "RPBE": -1.79}}, "rise_of_the_top_from_the_clean_face_eV": {"rev-vdW-DF2": 2.67, "r²SCAN+rVV10": 2.73, "optB88-vdW": 2.77, "RPBE": 3.44, "range": "0.77 eV, 27% of their mean size (0.10 eV without RPBE)", "signs": "agree"}, "entrance": "PET-MAD pressed the molecule through the layer onto the slab and lifted it off in several ways, and DFT relaxed only the highest point of the lowest one or two, with the height of its centre held and springs that keep its bonds from stretching far, which can raise it. A point whose layer then moved by over 0.8 Å is passed over, so the easiest way in may be lower. It lay 4.3 Å from the slab, and at -0.26 eV against the free molecule in rev-vdW-DF2. So no clear barrier over the gas was seen, but the potential may hide one further in.", "rates": {"about": "By transition-state theory, at kT/h over the highest in free energy of the top and the two sides, with no tunnelling, diffusion or count of equivalent paths. Where two fragments meet, a constant is per site, and is to be multiplied by both coverages. The adsorbate's atoms vibrate harmonically on a rigid slab, with imaginary modes and those under 50 cm⁻¹ raised to that, which understates the entropy of what is loosely bound. They leave out the layer's own vibrations and the entropy of its arrangements. The products apart have no energy here, so no rise to them is counted.", "°C": [200, 300, 400], "forward": {"rev-vdW-DF2_zero_point_change_to_the_top_eV": -0.14, "rev-vdW-DF2_prefactor_over_the_top_at_300_°C_per_s": "5.0e+12", "log10_rate_constant_per_s": {"rev-vdW-DF2": [3.6, 5.2, 6.4], "r²SCAN+rVV10": [3.1, 4.8, 6.0], "optB88-vdW": [2.2, 4.1, 5.4], "RPBE": [2.4, 4.3, 5.6], "range": [1.4, 1.1, 1.0], "range_without_RPBE": [1.4, 1.1, 1.0]}}, "from_the_gas": {"about": "Of an ideal gas that is trapped at every collision, and then either leaves or takes this step, on 15 sites a nm². It assumes a free way to where the path begins, which may be a ready hole in the layer, so the real chance may be orders of magnitude lower.", "collisions_per_site_and_s_at_10_Pa": [5000.0, 4600.0, 4200.0], "log10_chance_per_collision_if_the_way_in_is_free": {"rev-vdW-DF2": [0.0, 0.0, 0.0], "r²SCAN+rVV10": [0.0, 0.0, 0.0], "optB88-vdW": [0.0, 0.0, 0.0], "RPBE": [-24.2, -21.4, -19.5], "range": [24.2, 21.4, 19.5], "range_without_RPBE": [0.0, 0.0, 0.0]}}}, "in_rev-vdW-DF2": {"apart": {"Mo(CH2CHCH2)Cp(CO)2*": "Mo to 4 Mo; C to 2 Mo; C to 1 Mo; C to 3 Mo (×3); H to 1 Mo; O to 2 Mo; O to 1 Mo"}, "along_the_path": {"before": {"eV_against_the_top_on_the_structures_mesh": -0.53, "parting_C7–H8_Å": 1.13, "bonded": "Mo to 4 Mo; C to 3 Mo (×4); C to 1 Mo; H to 1 Mo; O to 2 Mo; O to 1 Mo"}, "top": {"eV_against_the_top_on_the_structures_mesh": 0.0, "parting_C7–H8_Å": 1.44, "bonded": "Mo to 4 Mo; C to 3 Mo (×4); H to 1 Mo (×2); C to 1 Mo; O to 2 Mo; O to 1 Mo"}, "after": {"eV_against_the_top_on_the_structures_mesh": -0.59, "parting_C7–H8_Å": 2.17, "bonded": "Mo to 4 Mo; C to 3 Mo (×4); H to 1 Mo; C to 1 Mo; H to 2 Mo; O to 2 Mo; O to 1 Mo"}}, "at_the_top": {"bonds_to_the_slab_Å": {"Mo1–Mo(s)": [2.79, 3.06, 3.25, 3.27], "C2–Mo(s)": [2.35, 2.41, 2.56], "H3–Mo(s)": [2.14], "C5–Mo(s)": [2.47], "C7–Mo(s)": [2.32, 2.33, 2.46], "H8–Mo(s)": [1.79], "C20–Mo(s)": [2.15, 2.15, 2.47], "O21–Mo(s)": [2.14, 2.19], "C22–Mo(s)": [2.15, 2.27, 2.37], "O23–Mo(s)": [2.1]}, "own_bonds_Å": {"Mo1–C5": 2.32, "C2–C5": 1.54, "Mo1–C7": 2.58, "C5–C7": 1.48, "Mo1–C10": 2.39, "Mo1–C12": 2.35, "C10–C12": 1.41, "Mo1–C14": 2.31, "C12–C14": 1.43, "Mo1–C16": 2.35, "C14–C16": 1.43, "Mo1–C18": 2.38, "C10–C18": 1.43, "C16–C18": 1.42, "Mo1–C20": 2.1, "C20–O21": 1.35, "Mo1–C22": 2.05, "C22–O23": 1.31}, "bader_charge_e": -2.9, "bader_charges_e": {"Mo1": 1.22, "C2": -0.43, "C5": -0.24, "C7": -0.57, "C10": -0.12, "C12": -0.1, "C14": -0.13, "C16": -0.11, "C18": -0.13, "C20": -0.23, "O21": -1.09, "C22": -0.08, "O23": -1.11}, "work_function_eV": {"the_layer_alone": 3.08, "with_it": 2.94}, "wavenumbers_cm-1": "1048i 66 90 99 138 166 172 217 231 243 294 312 317 328 345 352 367 387 400 413 428 451 457 466 488 537 586 587 588 599 726 771 799 812 819 821 826 851 898 909 976 997 1005 1034 1050 1054 1083 1085 1114 1117 1186 1224 1244 1267 1320 1355 1363 1411 1427 1681 2619 2887 2909 2961 3121 3132 3144 3153 3163", "to_the_nearest_spectators_Å": ["H8–N(l) 2.31", "H4–N(l) 2.42", "H3–N(l) 2.46"], "structure_Å": "Mo1 0.00 0.00 2.24; C2 -1.20 -3.19 1.69; H3 -2.15 -3.78 1.91; H4 -0.42 -3.70 2.28; C5 -1.45 -1.81 2.32; H6 -1.67 -1.92 3.39; C7 -2.34 -0.88 1.59; H8 -3.77 -0.78 1.39; H9 -2.53 0.01 2.22; C10 0.18 -0.64 4.54; H11 0.12 -1.68 4.84; C12 1.36 0.05 4.16; H13 2.36 -0.36 4.12; C14 1.00 1.38 3.80; H15 1.68 2.14 3.41; C16 -0.40 1.52 3.98; H17 -0.98 2.42 3.78; C18 -0.91 0.28 4.43; H19 -1.96 0.05 4.63; C20 -0.59 1.71 1.18; O21 -0.86 2.99 1.54; C22 1.90 -0.12 1.47; O23 3.06 0.23 1.96; Mo(s) -0.98 -1.69 -0.10; Mo(s) -2.03 0.83 -0.16; Mo(s) 1.67 -1.60 -0.06; Mo(s) 0.85 0.97 -0.23; Mo(s) -2.61 -4.35 -0.10; Mo(s) -0.02 -4.18 -0.16; Mo(s) -3.68 -1.73 -0.12; Mo(s) 0.45 3.58 -0.05; Mo(s) -2.25 3.60 -0.03; Mo(s) 3.51 0.76 -0.02; N(l) -5.06 -2.68 1.15; N(l) 1.24 -5.07 1.17; N(l) -3.98 -5.24 1.18"}}, "notes": ["The two faces' tops are bound in unlike ways, so their difference includes a change of path.", "In RPBE the reactant lies above the free molecule at this structure, so barriers and rates from that state mean little there."], "doubts": ["Some of these results are doubtful; see the notes after them."], "notes_on_the_results": {"doubts": ["On PET-MAD 19 of 112 starts of Mo(CH2CHCH2)Cp(CO)2* on the clean face broke up, so it may split as it lands. Its state is only the lowest that stayed whole."]}, "run_times": ["a search for a fragment's layers with the learned potential PET-MAD (158 atoms): 1,638 s on 16 vCPUs (AMD EPYC).", "anneals by molecular dynamics, and relaxations with a learned potential, and not DFT (132 atoms): 91 s on one shared H100.", "relaxations with a learned potential, and not DFT (132 atoms): 2 s on one shared H100.", "rev-vdW-DF2 relaxation of a slab in our DFT code, 5 runs (132 atoms): 108 to 252 s each on 16 vCPUs (AMD EPYC).", "rev-vdW-DF2 single point on a slab in our DFT code, with a search for lower electronic states, 3 runs (132 atoms): 90 to 723 s each on 16 vCPUs (AMD EPYC).", "a search for a fragment's poses with the learned potential PET-MAD (123 atoms): 1,533 s on 16 vCPUs (AMD EPYC).", "a search for a step's saddles with the learned potential PET-MAD, 2 runs (123 to 155 atoms): 2,184 to 2,483 s each on 16 vCPUs (AMD EPYC, Intel Xeon).", "a search for a fragment's poses among spectators with the learned potential PET-MAD (155 atoms): 2,896 s on 16 vCPUs (AMD EPYC).", "rev-vdW-DF2 search for a saddle and its ends in our DFT code, with the learned potential PET-MAD choosing the steps (155 atoms): 2,391 s on 16 vCPUs (AMD EPYC).", "r²SCAN+rVV10 single point on a slab in our DFT code, with a search for lower electronic states, 2 runs (132 to 155 atoms): 503 to 1,039 s each on 16 vCPUs (AMD EPYC, Intel Xeon).", "optB88-vdW single point on a slab in our DFT code, with a search for lower electronic states, 2 runs (132 to 155 atoms): 167 to 181 s each on 16 vCPUs (AMD EPYC).", "RPBE single point on a slab in our DFT code, with a search for lower electronic states, 2 runs (132 to 155 atoms): 107 to 142 s each on 16 vCPUs (AMD EPYC).", "a run of our DFT code that needed more memory (155 atoms): 401 s on 16 vCPUs (AMD EPYC).", "rev-vdW-DF2 single point on a slab in our DFT code, with a search for lower electronic states (155 atoms): 558 s on 32 vCPUs (Intel Xeon).", "rev-vdW-DF2 force constants of an adsorbate by finite differences in our DFT code, 4 runs (155 atoms): 1,609 to 4,187 s each on 16 vCPUs (AMD EPYC, Intel Xeon)."]}